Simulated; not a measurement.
{"formula": "Sn(PO4)(OH)", "space_group": "P-1", "property": "Mössbauer parameters", "of": {"nucleus": "119Sn"}, "method": {"name": "r²SCAN", "program": "dft", "known_error": "In our tests its isomer shifts missed 27 measured ones by 0.12 mm/s on average, and its splittings were typically a quarter off, and too large for tin(II)."}, "notes": ["The parameters are for atoms at rest. Velocities are for the γ ray of 23.87 keV. The splitting has the sign of eQVzz, for the excited level's tabulated quadrupole moment Q of −132 mb (Stone, IAEA, INDC(NDS)-0833, 2021). A site's number counts its element's sites in the structure's order.", "The isomer shift is against CaSnO₃ or SnO₂, from the density at the nucleus by a straight line that is fitted to the measured shifts of 27 sites. How well it ranks similar crystals hasn't been tested.", "Spin–orbit coupling is left out, which can move the gradients at and beside Sn. In our tests it moved some heavy elements' by next to nothing, and Bi's in Bi₂Se₃ by over half.", "The remaining notes are on the crystal's structure and ground state.", "The gap in r²SCAN is typically 20 to 30% too narrow, by our tests."], "values": {"sites": {"Sn1": {"isomer_shift_mm_per_s": -0.18, "quadrupole_splitting_mm_per_s": 0.15, "Vzz_1e21_V_per_m2": -1.63, "asymmetry": 0.69, "Vzz_axis": "at 38° to its shortest bond (to O)"}, "Sn2": {"isomer_shift_mm_per_s": -0.19, "quadrupole_splitting_mm_per_s": -0.45, "Vzz_1e21_V_per_m2": 5.23, "asymmetry": 0.54, "Vzz_axis": "at 73° to its shortest bond (to O)"}}, "mean_isomer_shift_mm_per_s": -0.18}, "structure": {"cell": {"a": 5.286, "b": 5.315, "c": 7.49, "alpha": 106.47, "beta": 108.16, "gamma": 98.58}, "sites": [["Sn", "1a", 0, 0, 0], ["Sn", "1h", 0.5, 0.5, 0.5], ["H", "2i", 0.14, 0.5189, 0.1903], ["P", "2i", 0.406, 0.0716, 0.7387], ["O", "2i", 0.1552, 0.3651, 0.237], ["O", "2i", 0.2686, 0.153, 0.8904], ["O", "2i", 0.2741, 0.8266, 0.1503], ["O", "2i", 0.3199, 0.7625, 0.6368], ["O", "2i", 0.3243, 0.2102, 0.5842]], "relaxed_in": "r²SCAN", "starting_structure": "a calculated one from the Materials Project"}, "ground_state": {"method": "r²SCAN", "program": "dft", "energy_above_hull_meV_per_atom": 9, "magnetic_order": "none"}, "notes_on_the_results": {"notes": ["By Löwdin's projections, Sn1's valence shell holds 0.77 s and 1.37 p electrons, of which the p orbital along the axis of Vzz holds 0.47 electrons, and the two across it 0.45 each on average; Sn2's valence shell holds 0.76 s and 1.37 p electrons, of which the p orbital along the axis of Vzz holds 0.44 electrons, and the two across it 0.46 each on average. These counts move charge from anions to cations, so they compare only between sites with like neighbours, and to about 0.03 electron. In our tests an imbalance of under 0.2 electron followed the gradient poorly. In a few test crystals an s electron was worth about +3.6 mm/s of shift, and a p electron −0.4.", "The remaining notes are on the crystal's structure and ground state.", "The crystal lies 9 meV per atom above another structure of this formula, one built by analogy with a form of HSiPO₅, in space group P2_1/c."]}, "run_times": {"this_property": ["r²SCAN single point with electric field gradients (16 atoms, 245 k-points): 18 s on 16 vCPUs (Intel Xeon).", "r²SCAN single point (16 atoms, 245 k-points): 14 s on 16 vCPUs (Intel Xeon).", "Together these used 8.5 vCPU-minutes."]}}